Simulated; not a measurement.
{"formula": "Y2VO5", "space_group": "C2/c", "property": "a calculation that gave no result", "of": {"calculation": "a search for hops in a learned potential", "settings": {"ion": "Y", "by": "interstitial"}}, "method": {"name": "a search for hops in a learned potential, for the crystal as relaxed in r²SCAN+U (U = 1 eV on V)", "program": "UPET 0.3.1, and the DFT code"}, "notes": ["The remaining notes are on the crystal's structure and ground state.", "r²SCAN+U can choose the wrong magnetic order, or give one to a crystal that really has none.", "A U can give moments to a compound with one d electron that really has none, as it does the metal SrVO₃, and VO₂, whose ions really pair."], "caution": "The crystal's structure or ground state is in some doubt; see the notes after the results.", "structure": {"cell": {"a": 15.083, "b": 6.828, "c": 10.261, "beta": 121.76}, "sites": [["Y", "8f", 0.0326, 0.2396, 0.4558], ["Y", "8f", 0.1339, 0.1418, 0.8328], ["V", "8f", 0.1856, 0.4037, 0.3102], ["O", "8f", 0.0202, 0.1036, 0.903], ["O", "8f", 0.0781, 0.515, 0.1473], ["O", "8f", 0.1115, 0.191, 0.3084], ["O", "8f", 0.194, 0.1595, 0.6675], ["O", "8f", 0.2064, 0.4299, 0.9577]], "relaxed_in": "r²SCAN+U (U = 1 eV on V)", "starting_structure": "a calculated one from the Materials Project"}, "ground_state": {"method": "r²SCAN+U", "program": "dft", "energy_above_hull_meV_per_atom": 68, "magnetic_order": "ferromagnetic", "kind_of_order_is_decided_in_this_method": false}, "notes_on_the_results": {"notes": ["No barrier is given for interstitial Y, since the search in the learned potential failed to reach the saddle of a hop that may decide the barrier. So DFT had no sound path to calculate. The search ran in the learned potential PET-OMat, in a supercell of 96 atoms that repeats every 10.3 Å, with the crystal's lattice held. The interstitial and its saddles were then relaxed again in a cell of 192 atoms (13.6 Å), whose energies are given. The potential has no notion of charge. The interstitial can rest in several forms. Form A is at (0.25, 0.25, 0.50), with 6 O at 2.15 to 2.38 Å and 2 V at 3.12 Å (2 atoms of V have moved up to 1.3 Å). Form B, which is 0.10 eV higher, is at (0.26, 0.08, 0.38), with 6 O at 2.18 to 2.49 Å, 3 V at 2.98 to 3.05 Å and 2 Y at 3.13 to 3.26 Å. Form C, which is 0.57 eV higher, is a pair of Y atoms 3.20 Å apart that share one Y1 site. Form D, which is 0.67 eV higher, is a pair of Y atoms 3.50 Å apart that share one Y2 site (2 atoms of O have moved up to 1.1 Å). Form E, which is 0.02 eV lower, is at (0.35, 0.25, 0.87), with 6 O at 2.17 to 2.46 Å, 1 more O at 2.65 Å, 2 V at 2.80 to 3.19 Å and 4 Y at 3.13 to 3.61 Å. Form F, which is 0.67 eV higher, is at (0.64, 0.04, 0.56), with 5 O at 2.15 to 2.39 Å, 1 more O at 2.58 Å, 2 V at 2.94 to 3.23 Å and 4 Y at 3.10 to 3.36 Å. Energies are counted from the interstitial's lowest form. The interstitial's lowest hops are one from form A to form B, of 1.78 Å, with its saddle at 0.68 eV; one from form B to form F, of 1.50 Å, at 0.80 eV; one from form D to form D, in which 3 atoms move, but not in step, by 1.77, 1.77 and 1.48 Å, at 0.97 eV in the smaller cell; one from form C to form F, in which 2 atoms move together, by 1.64 and 1.09 Å, at 0.99 eV; one from form E to form F, of 1.56 Å, at 1.00 eV. A saddle that is given only for the smaller cell couldn't be followed into the larger. Of 40 candidate hops, 22 were followed to a saddle, and 4 of those proved to be several hops in a row. The search dropped 2 of the 40 beforehand, for lying over about 5 eV halfway or for sliding to another resting place. As the potential relaxes them, without DFT, the hops that it followed to a saddle cross the crystal along [101] at 1.21 eV, which is at best an upper limit. That figure doesn't count as a value. Halfway along, and roughly relaxed by the potential in the smaller cell, 2 hops whose saddles weren't reached lie at 0.16 eV (though its saddle is probably over 0.39) and 0.90 eV. The search broke down there, so that is no result. Every barrier, place, length and energy here, but the perfect crystal's, comes from structures that the learned potential relaxed and DFT didn't. Fixed settings of the search for hops, unless a run says otherwise: BFGS relaxes the defect's forms to 0.015 eV/Å or for 150 steps, whichever comes first. Each hop is first relaxed halfway along, in up to 5 of the roomiest ways past the atoms in between. Only hops that may bear on a barrier, and a few more, get a band, by one of those ways. Another way gets one only if its middle lies below that band's top, so a lower way can be missed. A band starts with 5 to 9 images between its ends, and has springs of 1 eV/Å² and the improved tangent. FIRE moves it to 0.3 eV/Å or for 25 steps, and then, with its top image climbing and looser limits for the others, to 0.04 eV/Å or for 80 steps. A band that passes a resting place is split there. A top image that hasn't settled is then moved on its own, by BFGS. A hop is given up if its ends relax to other places, if over 0.12 eV/Å is left on its top image, or if an atom jumps over 2.2 Å between images. In a larger cell BFGS relaxes each form and saddle to 0.01 eV/Å or for 110 steps, with a saddle kept from moving along its unstable mode, or along its band if none is found. It counts as lost there if its fastest atom's distance to one of its 4 nearest neighbours changes by over 0.3 Å. Any band still running 120 minutes into the search is stopped, and so is any relaxation at 180 minutes. Fixed settings of the denser bands in PET-OMat: up to 12 hops that still have no saddle, and may decide the easiest path or the barrier that was asked for, get such bands from two starts, and keep the lower. Those have 7 to 35 images between their ends, whatever number the run has set, and springs of 5 eV/Å². FIRE moves them whole for up to 250 steps, and only then do their top images climb, by BFGS. They are given up 220 minutes into the search, and in this potential the search's other two limits on time are 180 minutes longer than usual. Within one search, any second potential only recalculates the energies, with no atom moved, and its figures aren't given here.", "The remaining notes are on the crystal's structure and ground state.", "The magnetic order is undecided, since the lowest states are too close to rank with confidence.", "The gap depends on the order: in r²SCAN+U and on the same k-points, another state, with opposed spins and no net moment, has a gap that is 0.10 eV wider."]}, "run_times": {"this_calculation": ["The learned potential PET-OMat, relaxations and nudged elastic bands for an interstitial's hops, then single points of the smaller cell in MACE-MPA-0 (97 atoms, at least 22 paths, minima and saddles relaxed again with 193 atoms): 2.9 h on 16 vCPUs (Intel Xeon)."]}}